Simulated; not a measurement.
{"material": "amorphous SiO₂/largely crystalline HfO₂ with an oxide layer of 75% Pb and 25% Sr", "family": "dipole layers between amorphous silica and largely crystalline hafnia", "design": {"dopant": "Pb", "codopant": "Sr", "share": 25}, "added_cations_1e14_per_cm2": {"Pb": 5.44, "Sr": 1.81}, "method": "Learned potentials made this structure. NEP89 quenched the two films, and PET-MAD relaxed them, and then, with every mass set to 25 u, melted the middle of the stack at 5000 K, held it at 3200 K for 4.5 ps, cooled it to 1400 K in 9 ps and then to 100 K, and relaxed it. r²SCAN at 500 eV (PAW, Γ point, dipole correction) then relaxed it for up to 12 steps, towards 0.12 eV/Å. Atoms tagged 0 stayed where the potentials put them, and those tagged 2 moved as one body. The undoped stacks' and crystalline oxides' values were calculated beforehand in the DFT code, with the same PAW files. A threshold shift is the vacuum step of a blank, which is the same stack with a layer of HfO₂, less this stack's.", "check_against_measurements": "This method missed its check: for six elements, differences between mean shifts were 0.32 V off, where 0.25 was allowed and predicting no change gives 0.44. That supports a large change's direction, and not its size. The other quantities are unchecked. No measured shift was compared for Pb. Measured with Sr alone, in other stacks: the most negative of five caps of unknown dose (Kirsch et al., Applied Physics Letters, 2008), whose shifts were 0.25 to 0.6 V in size (Sivasubramani et al., VLSI Symposium 2007).", "limits": "There is no silicon channel, gate metal or fixed charge, and the layer was put at the interface by hand. The potentials have no explicit long-range electrostatics. PET-MAD's energies favour large dipoles more than r²SCAN's do, so it probably exaggerates differences between layers. The slab's free faces can set its gap. The melt's height is fixed by an assumed volume for each oxide, which the added thickness mostly repeats.", "note": "This is one small glass. Its step scatters from glass to glass by 0.6 to 1.2 V, depending on the layer, so only the mean of many is a prediction. A state's shares are as the DFT code divides it among the atoms, and another division would give other shares.", "zero_of_the_shifts": "The blank only adds HfO₂ to HfO₂, which should shift nothing, yet its vacuum step lies 0.26 ± 0.05 V from that of the stack with no layer, for an unknown cause. So the zero of these shifts is unsure by about that much, and those from the blank were mostly more negative than the measured ones.", "threshold_shift_of_all_cells_V": {"mean": -1.01, "standard_error": 0.082, "cells": 128, "mean_from_the_stack_with_no_layer": -0.745}, "r2SCAN": {"vacuum_step_hafnia_less_silica_eV": -2.084, "slab_gap_eV": 3.571, "highest_filled_state_shares": {"Si": 0.04, "O": 0.82, "Hf": 0.0, "Pb": 0.15, "Sr": 0.0}, "lowest_empty_state_shares": {"Si": 0.01, "O": 0.47, "Hf": 0.06, "Pb": 0.45, "Sr": 0.01}, "threshold_shift_V": 0.243, "largest_force_left_eV_per_angstrom": 0.1, "dopants": {"Pb": {"effective_coordination_number": 3.86, "oxygen_bond_angstrom": 2.382, "share_of_its_oxygens_on_Si": 0.62, "share_of_its_oxygens_on_Hf": 0.62}, "Sr": {"effective_coordination_number": 4.96, "oxygen_bond_angstrom": 2.563, "share_of_its_oxygens_on_Si": 0.6, "share_of_its_oxygens_on_Hf": 0.6}}, "Si_O_Si_bridges": 38, "oxygens_on_one_Si": 20, "O_O_bonds": 0}, "structure_from_the_learned_potentials": {"cell_angstrom": [10.5, 10.5, 30.0], "elements": "Si O O O O Si Si O O O Si O Si O O Si Si O Si Si O O O O O O O Si O O Si O O O O O O O Si O Si Si O O Si O Si O O O O Si O O O O Si O O O Si O O Si O O Si O O Si Si Si O O O O Hf O O Hf Hf O O O O O Hf O O O O O Hf O O O Hf O O O O O O Hf O O Hf Hf Hf O O O O O Hf O O Hf Hf Hf O O Hf O O Hf O O O O Hf Hf O O Hf O Hf O Hf Hf O Hf Hf O Pb Pb Pb O O O O Pb O Pb Pb O Sr O Sr O", "tags": "1111101001001000110101010100110100111100100110101001001000011110010110111121112112111211121211222122111121221212211111122222212121221122221222221111111111111111", "positions_angstrom": [[8.998, 4.618, 17.344], [7.115, 9.852, 12.122], [0.426, 8.111, 11.488], [10.177, 1.582, 13.282], [6.844, 10.141, 16.295], [1.683, 9.349, 6.104], [0.136, 4.574, 10.993], [3.358, 4.165, 8.7], [4.925, 0.256, 5.862], [8.828, 9.099, 10.222], [9.61, 0.079, 6.288], [5.833, 0.377, 8.328], [3.492, 1.763, 11.582], [0.012, 7.313, 8.98], [5.95, 8.423, 5.532], [5.747, 9.278, 8.598], [8.788, 2.374, 10.129], [3.64, 3.263, 12.134], [7.364, 8.308, 6.376], [6.88, 1.114, 15.615], [2.105, 6.207, 7.948], [9.117, 5.696, 16.161], [8.967, 1.576, 6.11], [7.466, 4.053, 17.423], [4.511, 8.769, 7.653], [5.919, 8.91, 10.147], [7.072, 8.589, 7.96], [4.584, 9.181, 6.059], [10.142, 1.508, 10.566], [3.98, 3.823, 17.171], [1.116, 0.447, 8.409], [5.617, 1.94, 16.281], [8.209, 4.13, 6.801], [3.106, 8.949, 5.381], [7.421, 7.216, 11.466], [5.032, 9.192, 13.578], [7.662, 2.208, 11.237], [4.665, 0.733, 12.058], [8.014, 2.541, 7.032], [8.266, 6.064, 8.701], [7.401, 8.719, 10.969], [0.682, 6.831, 7.576], [0.907, 7.991, 6.498], [0.809, 3.422, 11.898], [5.825, 10.454, 12.886], [1.533, 2.036, 8.394], [0.52, 1.81, 11.932], [8.243, 2.182, 8.604], [1.327, 5.121, 10.098], [2.145, 10.183, 7.416], [6.48, 2.259, 6.625], [10.386, 8.621, 10.008], [10.131, 0.107, 7.846], [10.202, 5.732, 6.92], [6.417, 0.98, 14.001], [7.892, 6.78, 6.207], [8.597, 5.654, 7.151], [3.987, 2.076, 7.434], [8.492, 9.428, 5.969], [10.046, 5.696, 12.004], [4.265, 2.819, 15.892], [3.676, 6.316, 10.204], [9.361, 3.948, 10.206], [5.31, 1.259, 7.066], [0.48, 10.253, 5.41], [3.556, 1.813, 9.968], [3.064, 2.584, 8.632], [0.986, 9.841, 9.687], [2.012, 1.133, 11.978], [2.675, 5.5, 9.267], [5.235, 7.719, 14.283], [0.296, 6.978, 12.68], [9.452, 8.809, 16.757], [8.284, 1.861, 15.54], [1.985, 9.244, 22.805], [5.717, 10.441, 18.709], [3.305, 4.728, 13.417], [3.712, 7.839, 20.248], [8.983, 9.244, 22.804], [8.6, 7.522, 15.524], [2.078, 6.738, 20.466], [3.735, 8.918, 24.618], [2.044, 5.447, 18.84], [1.803, 8.82, 16.762], [0.269, 10.437, 21.01], [1.98, 1.271, 22.604], [0.488, 4.074, 19.377], [0.774, 7.917, 19.493], [3.091, 1.73, 15.758], [5.484, 3.992, 22.804], [4.631, 3.854, 14.679], [8.985, 3.996, 22.807], [5.398, 6.847, 20.502], [3.722, 0.438, 20.842], [3.734, 1.225, 24.558], [0.233, 6.477, 24.568], [3.736, 10.357, 23.087], [0.412, 5.348, 20.941], [7.234, 6.476, 24.563], [1.985, 3.996, 22.802], [10.434, 2.364, 20.215], [5.213, 2.961, 19.719], [2.287, 2.95, 19.619], [5.62, 1.037, 20.342], [0.237, 3.666, 24.617], [6.726, 8.06, 19.746], [5.484, 7.772, 24.194], [0.233, 10.359, 23.088], [6.986, 4.074, 19.426], [7.233, 3.666, 24.619], [10.325, 3.67, 17.397], [0.233, 8.92, 24.617], [8.982, 1.272, 22.607], [1.612, 0.328, 18.581], [3.735, 4.237, 19.091], [3.724, 5.311, 20.934], [1.905, 4.302, 14.588], [9.006, 0.918, 20.488], [7.31, 9.254, 18.086], [8.983, 7.772, 24.194], [8.985, 6.523, 22.61], [3.735, 6.476, 24.566], [5.483, 2.52, 24.193], [5.482, 1.271, 22.607], [0.234, 1.226, 24.56], [1.836, 1.119, 20.387], [7.232, 8.917, 24.618], [5.432, 5.52, 18.887], [5.482, 6.519, 22.61], [7.614, 2.297, 19.971], [8.984, 2.521, 24.193], [1.983, 7.773, 24.198], [9.061, 5.06, 18.973], [7.103, 5.376, 20.943], [0.234, 5.111, 23.095], [5.485, 9.242, 22.802], [3.735, 5.11, 23.092], [7.235, 1.225, 24.564], [0.435, 9.275, 18.106], [7.235, 5.108, 23.092], [1.983, 6.523, 22.613], [1.984, 2.521, 24.19], [7.235, 10.359, 23.09], [3.734, 3.667, 24.618], [8.938, 7.113, 20.384], [2.143, 6.919, 15.741], [8.2, 2.823, 13.367], [7.26, 7.472, 17.175], [4.385, 7.783, 15.698], [7.234, 0.002, 21.04], [4.499, 6.571, 13.366], [5.85, 5.737, 16.507], [6.814, 7.415, 14.534], [6.995, 5.422, 10.28], [3.273, 7.966, 11.592], [10.024, 7.451, 14.02], [0.76, 2.394, 15.412], [9.001, 10.118, 18.909], [3.873, 10.194, 16.931], [1.88, 6.609, 12.989]]}, "structure_after_r2SCAN": {"cell_angstrom": [10.5, 10.5, 30.0], "elements": "Si O O O O Si Si O O O Si O Si O O Si Si O Si Si O O O O O O O Si O O Si O O O O O O O Si O Si Si O O Si O Si O O O O Si O O O O Si O O O Si O O Si O O Si O O Si Si Si O O O O Hf O O Hf Hf O O O O O Hf O O O O O Hf O O O Hf O O O O O O Hf O O Hf Hf Hf O O O O O Hf O O Hf Hf Hf O O Hf O O Hf O O O O Hf Hf O O Hf O Hf O Hf Hf O Hf Hf O Pb Pb Pb O O O O Pb O Pb Pb O Sr O Sr O", "tags": "1111101001001000110101010100110100111100100110101001001000011110010110111121112112111211121211222122111121221212211111122222212121221122221222221111111111111111", "positions_angstrom": [[9.116, 4.603, 17.264], [7.134, 9.829, 12.1], [0.452, 8.115, 11.471], [10.2, 1.531, 13.255], [6.925, 10.088, 16.206], [1.683, 9.349, 6.104], [0.143, 4.566, 11.003], [3.358, 4.165, 8.7], [4.925, 0.256, 5.862], [8.837, 9.092, 10.209], [9.61, 0.079, 6.288], [5.833, 0.377, 8.328], [3.506, 1.731, 11.559], [0.012, 7.313, 8.98], [5.95, 8.423, 5.532], [5.747, 9.278, 8.598], [8.794, 2.371, 10.123], [3.663, 3.228, 12.108], [7.364, 8.308, 6.376], [6.949, 1.074, 15.554], [2.105, 6.207, 7.948], [9.222, 5.708, 16.101], [8.967, 1.576, 6.11], [7.597, 4.017, 17.343], [4.511, 8.769, 7.653], [5.92, 8.893, 10.143], [7.072, 8.589, 7.96], [4.584, 9.181, 6.059], [10.158, 1.509, 10.535], [4.059, 3.77, 17.095], [1.116, 0.447, 8.409], [5.703, 1.904, 16.242], [8.209, 4.13, 6.801], [3.106, 8.949, 5.381], [7.434, 7.197, 11.442], [5.063, 9.177, 13.572], [7.681, 2.185, 11.242], [4.672, 0.696, 12.035], [8.014, 2.541, 7.032], [8.266, 6.064, 8.701], [7.413, 8.7, 10.948], [0.682, 6.831, 7.576], [0.907, 7.991, 6.498], [0.805, 3.404, 11.907], [5.846, 10.437, 12.858], [1.533, 2.036, 8.394], [0.532, 1.786, 11.908], [8.243, 2.182, 8.604], [1.332, 5.108, 10.102], [2.145, 10.183, 7.416], [6.48, 2.259, 6.625], [10.395, 8.622, 9.999], [10.131, 0.107, 7.846], [10.202, 5.732, 6.92], [6.443, 0.968, 13.958], [7.892, 6.78, 6.207], [8.597, 5.654, 7.151], [3.987, 2.076, 7.434], [8.492, 9.428, 5.969], [10.08, 5.695, 12.017], [4.361, 2.778, 15.813], [3.672, 6.322, 10.202], [9.358, 3.949, 10.222], [5.31, 1.259, 7.066], [0.48, 10.253, 5.41], [3.564, 1.788, 9.95], [3.064, 2.584, 8.632], [0.993, 9.839, 9.683], [2.025, 1.114, 11.959], [2.675, 5.5, 9.267], [5.268, 7.68, 14.223], [0.334, 6.988, 12.662], [9.472, 8.746, 16.769], [8.357, 1.808, 15.48], [2.121, 9.253, 22.72], [5.847, 10.424, 18.63], [3.4, 4.714, 13.368], [3.854, 7.814, 20.092], [9.12, 9.253, 22.718], [8.635, 7.513, 15.476], [2.222, 6.726, 20.37], [3.871, 8.927, 24.532], [2.178, 5.44, 18.75], [1.828, 8.852, 16.633], [0.399, 10.439, 20.928], [2.117, 1.28, 22.518], [0.623, 4.066, 19.282], [0.918, 7.908, 19.387], [3.196, 1.686, 15.635], [5.62, 4.001, 22.718], [4.735, 3.817, 14.602], [9.121, 4.005, 22.722], [5.531, 6.824, 20.41], [3.855, 0.429, 20.77], [3.87, 1.234, 24.473], [0.369, 6.486, 24.483], [3.872, 10.366, 23.002], [0.544, 5.343, 20.849], [7.37, 6.485, 24.478], [2.121, 4.004, 22.717], [10.575, 2.37, 20.145], [5.335, 2.949, 19.64], [2.414, 2.942, 19.537], [5.752, 1.023, 20.249], [0.373, 3.675, 24.532], [6.872, 8.042, 19.684], [5.62, 7.78, 24.108], [0.369, 10.368, 23.003], [7.102, 4.059, 19.33], [7.369, 3.675, 24.534], [10.45, 3.663, 17.31], [0.369, 8.928, 24.532], [9.118, 1.281, 22.522], [1.746, 0.32, 18.505], [3.861, 4.214, 19.005], [3.85, 5.307, 20.855], [2.025, 4.327, 14.576], [9.134, 0.933, 20.404], [7.437, 9.233, 18.009], [9.12, 7.781, 24.109], [9.121, 6.532, 22.524], [3.872, 6.484, 24.48], [5.62, 2.529, 24.108], [5.618, 1.28, 22.522], [0.37, 1.234, 24.475], [1.969, 1.112, 20.299], [7.368, 8.926, 24.533], [5.553, 5.501, 18.802], [5.618, 6.528, 22.525], [7.732, 2.292, 19.89], [9.12, 2.529, 24.108], [2.119, 7.782, 24.112], [9.193, 5.065, 18.881], [7.244, 5.358, 20.854], [0.371, 5.12, 23.009], [5.621, 9.251, 22.716], [3.871, 5.118, 23.007], [7.371, 1.234, 24.479], [0.535, 9.288, 18.035], [7.371, 5.117, 23.006], [2.119, 6.532, 22.527], [2.12, 2.53, 24.104], [7.372, 10.368, 23.005], [3.87, 3.676, 24.532], [9.079, 7.093, 20.283], [2.095, 6.868, 15.673], [8.256, 2.82, 13.341], [7.278, 7.45, 17.105], [4.404, 7.686, 15.631], [7.369, 0.004, 20.96], [4.553, 6.555, 13.269], [5.916, 5.706, 16.406], [6.844, 7.365, 14.48], [6.983, 5.419, 10.254], [3.285, 7.992, 11.557], [10.065, 7.485, 13.994], [0.871, 2.368, 15.328], [9.123, 10.149, 18.829], [3.962, 10.139, 16.814], [1.913, 6.63, 12.991]]}, "run_times": ["melt and quench of 2 cells with the learned potential PET-MAD, 64 runs (160 atoms): 2,044 to 4,398 s each on 4 vCPUs (AMD EPYC, Intel Xeon).", "r²SCAN relaxation, 128 runs (160 atoms): 132 to 1,260 s each on 16 vCPUs (AMD EPYC, Intel Xeon).", "HSE06 single point, 4 runs (160 atoms): 402 to 963 s each on 16 vCPUs (AMD EPYC, Intel Xeon)."]}